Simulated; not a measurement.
{"formula": "LiReO2F4", "space_group": "P-42_1m", "property": "band gap", "method": {"name": "HSE06, without phonons or spin–orbit coupling, but for the values that name the coupling", "program": "dft"}, "notes": ["The change that spin–orbit coupling makes to the gap is from HSE06 made self-consistent with it."], "values": {"band_gap_eV": 5.01, "gap_type": "direct", "valence_top_at": "A", "conduction_bottom_at": "A", "least_direct_gap_eV": 5.01, "band_gap_with_spin_orbit_eV": 4.88, "gap_type_with_spin_orbit": "indirect, but nearly direct", "least_direct_gap_with_spin_orbit_eV": 4.89}, "structure": {"cell": {"a": 4.644, "c": 8.763}, "sites": [["Li", "2c", 0, 0.5, 0.0801], ["Re", "2c", 0, 0.5, 0.7219], ["O", "4e", 0.2, 0.7, 0.6023], ["F", "4e", 0.1885, 0.6885, 0.9047], ["F", "4e", 0.2195, 0.7195, 0.2402]], "relaxed_in": "r²SCAN+rVV10", "starting_structure": "a measured one from the Crystallography Open Database"}, "ground_state": {"method": "r²SCAN+rVV10", "program": "dft", "energy_above_hull_meV_per_atom": 0, "band_gap_eV": 3.77, "band_gap_with_spin_orbit_eV": 3.65, "magnetic_order": "none"}, "notes_on_the_results": {"notes": ["The conduction bands are as low at M, to within 0.01 eV."], "on_the_method": {"known_error": "In our tests on 35 oxides of early transition metals to which it gave over 4 eV, HSE06's gap was always wider than the measured one, mostly an edge of absorption, by 1.0 eV on average."}}, "run_times": {"this_property": ["HSE06 single point (16 atoms, 32 k-points): 10 s on 16 vCPUs (AMD EPYC).", "HSE06 single point with band energies (16 atoms, 18 k-points, bands at 2 k-points): 19 s on 16 vCPUs (AMD EPYC).", "HSE06+SOC single point with band energies (16 atoms, 18 k-points, bands at 2 k-points): 60 s on 16 vCPUs (AMD EPYC).", "Together these used 24 vCPU-minutes."]}}